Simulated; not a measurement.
{"formula": "Ca2MgRhO6", "space_group": "C2/m", "property": "altermagnetism and spin splitting", "method": {"name": "r²SCAN", "program": "dft", "known_error": "Its classing of a given order agreed with a second analysis for all 137 antiferromagnets in our tests, so it is as sure as the calculated order and structure."}, "notes": ["These values belong to the calculated collinear order, which may well not be the real one, and another order would have others.", "In the calculated order, spins are opposed in half of the Rh–Rh pairs at 5.41 Å and in all at 5.43 Å. The real crystal's pattern can be another.", "The remaining notes are on the crystal's structure and ground state.", "r²SCAN can choose the wrong magnetic order, or give one to a crystal that really has none."], "caution": "The crystal's structure or ground state is in some doubt; see the notes after the results.", "values": {"is_altermagnet": false, "largest_spin_moment_within_a_sphere_μB": 1.21}, "structure": {"cell": {"a": 9.363, "b": 5.431, "c": 5.482, "beta": 125.06}, "sites": [["Ca", "4i", 0.2491, 0, 0.7335], ["Mg", "2a", 0, 0, 0], ["Rh", "2d", 0, 0.5, 0.5], ["O", "4i", 0.2602, 0, 0.1663], ["O", "8j", 0.0521, 0.2543, 0.3112]], "relaxed_in": "r²SCAN", "starting_structure": "a calculated one from the Alexandria database"}, "ground_state": {"method": "r²SCAN", "program": "dft", "energy_above_hull_meV_per_atom": 44, "magnetic_order": "antiferromagnetic"}, "notes_on_the_results": {"notes": ["It isn't an altermagnet, since a translation takes one spin's atoms to the other's, which makes the two spins' bands the same at every k-point. None of the orders that were searched is one.", "The remaining notes are on the crystal's structure and ground state.", "In its magnetic order, a distortion shifts atoms by up to 0.02 Å, which is averaged out in the structure that is given.", "Without a U, the gap in r²SCAN of a compound with moments on an open d shell can be several times too narrow.", "The ground state leaves out spin–orbit coupling, which is strong on Rh, and can change or remove the moments, and with them the order and any gap."]}}